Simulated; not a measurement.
{"formula": "CuZnRhO4", "space_group": "Imma", "property": "orbital make-up of the electronic states", "method": {"name": "r²SCAN+U (U = 3 eV on Cu), with Löwdin's projections of the states", "program": "our DFT code", "known_error": "In our tests on eleven compounds of Cr to Ni, VASP's U, which acts on other orbitals than our DFT code's, gave the d states 1 to 9 points more of the valence edge, in one made the lowest empty state another band's, and moved the d states' centre up by up to 0.4 eV and the anion's p down by up to 0.6 in the five where those were compared, while another choice of orbitals often changes a share by 10 to 60% of itself."}, "notes": ["Our DFT code projects the states on free atoms' orbitals, made orthogonal by Löwdin's method, and our own script averages over energy, so counts and shares are approximate.", "A shell's centre is the mean energy of the middle 80% of its filled states, over all its element's atoms, and its marks are the means around their 10% and 90% points. Its count includes its share of the bonds, so a formally empty shell has one too.", "What a shell has below the lowest energy that is counted, as in the 2s bands of N, O and F, is left out, so its count can be short.", "In our tests against measurement (in arXiv:1505.05245 and arXiv:2007.11150), r²SCAN put the d states of Zn and Cd 1.6 to 3.2 eV too high.", "Energies are from the Fermi level, and states are counted down to −12 eV, or −17 for Zn 3d. A shell may have gaps between its marks, so its centre is a mean and needn't be a level. Weight in a distant band can pull a mark far out, and the centre too.", "The U lowers the filled states of the shell that it acts on and raises the empty ones, so these figures depend on its size.", "Densities of states are of both spins, and are converged to about 5%, except beside narrow peaks and in dips. Those at the Fermi level are averaged over about 0.1 eV, so beside a steep edge they take in its tail.", "The rest of the states lies in shells that aren't named, such as most elements' outer s, or in no orbital, as between the atoms. Most metals' empty p shells aren't projected on, so their neighbours' counts and shares take in part of that weight.", "The remaining notes are on the crystal's structure and ground state.", "r²SCAN+U can choose the wrong magnetic order, or give one to a crystal that really has none."], "caution": "The crystal's structure or ground state is in some doubt; see the notes after the results.", "values": {"filled_shells": {"Cu 3d": {"electrons_per_atom": 9.2, "centre_eV": -3.92, "lower_mark_eV": -6.3, "upper_mark_eV": -1.9}, "Zn 3d": {"electrons_per_atom": 9.9, "centre_eV": -5.61, "lower_mark_eV": -6.8, "upper_mark_eV": -3.6}, "Rh 4d": {"electrons_per_atom": 7.0, "centre_eV": -3.18, "lower_mark_eV": -6.8, "upper_mark_eV": -0.5}, "O 2p": {"electrons_per_atom": 5.0, "centre_eV": -4.15, "lower_mark_eV": -6.9, "upper_mark_eV": -1.2}}, "states_at_the_fermi_level_per_eV_per_atom": 0.29, "mean_states_per_eV_per_atom_in_ranges_from_the_fermi_level": {"−1.5 to 0 eV": 0.59, "−0.3 to 0 eV": 0.3, "0 to 0.3 eV": 0.36, "0 to 1.5 eV": 0.11}, "shares_at_the_fermi_level_percent": {"Rh 4d": 47, "O 2p": 44, "Cu 3d": 4, "Zn 3d": 1, "the rest": 3}, "states_at_the_fermi_level_per_eV_per_atom_of_its_element": {"Cu 3d": 0.086, "Zn 3d": 0.029, "Rh 4d": 0.96, "O 2p": 0.22}}, "structure": {"cell": {"a": 5.701, "b": 5.99, "c": 8.908}, "sites": [["Cu", "4c", 0.25, 0.25, 0.25], ["Zn", "4e", 0, 0.25, 0.6558], ["Rh", "4a", 0, 0, 0], ["O", "8h", 0, 0.0295, 0.2255], ["O", "8i", 0.2271, 0.25, 0.9795]], "relaxed_in": "r²SCAN+U (U = 3 eV on Cu)", "starting_structure": "a calculated one from the Alexandria database"}, "ground_state": {"method": "r²SCAN+U", "program": "our DFT code", "energy_above_hull_meV_per_atom": 40, "magnetic_order": "ferrimagnetic"}, "notes_on_the_results": {"notes": ["Within 1.5 eV of the Fermi level the density of states, per eV and atom and averaged over about 0.1 eV, is highest (0.81) at the lower end of that range. Unaveraged, it is under 0.002, as in a gap or a very light band, from about +0.52 to +1.27 eV.", "The remaining notes are on the crystal's structure and ground state.", "The electrons with a U may settle in several states, and this is the lowest that a search found in this cell.", "The crystal comes out as a metal with its U, which suits insulators: a U favours moments, and an order of charges or orbitals that would open a gap can be missed.", "The ground state leaves out spin–orbit coupling, which is strong on Rh, and can change or remove the moments, and with them the order and any gap."]}, "run_times": {"this_property": ["Our DFT code, r²SCAN+U single point with density of states (14 atoms, 8×8×8 k-mesh, 15×15×15 k-mesh for the density of states, spin-polarised): 91 s on 16 vCPUs (AMD EPYC)."]}}